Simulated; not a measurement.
{"formula": "Ni8PdP2", "space_group": "P-1", "property": "Bader charges", "method": {"name": "r²SCAN, with Bader's analysis of the density", "program": "our DFT code", "known_error": "In our tests on over 100 crystals, our DFT code's and VASP's mean charges of an element differed by 0.01 e in the median, and by about 0.3 e at most, in perchlorates, where our DFT code's match a calculation with all the electrons."}, "notes": ["Sites are numbered by element in the order of the structure's list, and are given only where an element's atoms differ by 0.05 e or more.", "A Bader charge is not an oxidation state: in a salt it's usually smaller, and in an alloy it also counts how the atoms share the space.", "Our own script averages the atoms' charges, and gives any maximum of the density on a bond between two like atoms of a non-metal or metalloid to those atoms.", "Electrons between the atoms, as in an electride, count as an atom's unless the density has a maximum there."], "values": {"mean_charges_e": {"Ni": 0.11, "Pd": -0.3, "P": -0.27}, "charges_of_unlike_sites_e": {"Ni1": 0.14, "Ni2": 0.08, "Ni3": 0.08, "Ni4": 0.12}, "mean_basin_volumes_Å3": {"Ni": 10.4, "Pd": 15.5, "P": 12.1}}, "structure": {"cell": {"a": 4.405, "b": 4.952, "c": 6.371, "alpha": 108.53, "beta": 99.61, "gamma": 104.95}, "sites": [["Ni", "2i", 0.145, 0.8721, 0.3717], ["Ni", "2i", 0.2042, 0.4077, 0.4003], ["Ni", "2i", 0.2593, 0.5761, 0.972], ["Ni", "2i", 0.4038, 0.8896, 0.7619], ["Pd", "1a", 0, 0, 0], ["P", "2i", 0.4078, 0.3005, 0.6892]], "relaxed_in": "r²SCAN", "starting_structure": "a calculated one from the Alexandria database"}, "ground_state": {"method": "r²SCAN", "program": "our DFT code", "energy_above_hull_meV_per_atom": 107, "magnetic_order": "none"}, "run_times": {"this_property": ["Our DFT code, r²SCAN single point with Bader charges (11 atoms, 756 k-points): 56 s on 16 vCPUs (Intel Xeon)."]}}